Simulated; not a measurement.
{"formula": "BaGeN", "space_group": "C2/m", "property": "Bader charges", "method": {"name": "r²SCAN, with Bader's analysis of the density", "program": "our DFT code", "known_error": "In our tests on over 100 crystals, our DFT code's and VASP's mean charges of an element differed by 0.01 e in the median, and by about 0.3 e at most, in perchlorates, where our DFT code's match a calculation with all the electrons."}, "notes": ["A Bader charge is not an oxidation state: in a salt it's usually smaller, and in an alloy it also counts how the atoms share the space.", "Our own script averages the atoms' charges, and gives any maximum of the density on a bond between two like atoms of a non-metal or metalloid to those atoms.", "Electrons between the atoms, as in an electride, count as an atom's unless the density has a maximum there."], "caution": "The crystal's structure or ground state is in some doubt; see the notes after the results.", "values": {"mean_charges_e": {"Ba": 1.32, "Ge": -0.61, "N": -0.72}, "mean_basin_volumes_Å3": {"Ba": 26.7, "Ge": 28.0, "N": 15.2}}, "structure": {"cell": {"a": 7.392, "b": 4.207, "c": 9.162, "beta": 101.19}, "sites": [["Ba", "4i", 0.0781, 0, 0.3016], ["Ge", "4i", 0.32, 0, 0.9478], ["N", "4i", 0.4205, 0, 0.4632]], "relaxed_in": "r²SCAN", "starting_structure": "a calculated one from the Alexandria database"}, "ground_state": {"method": "r²SCAN", "program": "our DFT code", "energy_above_hull_meV_per_atom": 77, "magnetic_order": "antiferromagnetic"}, "notes_on_the_results": {"notes": ["The remaining notes are on the crystal's structure and ground state.", "Only some starts reach its moments, and DFT often gives such a metal moments that the real one lacks, so this one's may not be real.", "The ground state's bands, in r²SCAN, touch or overlap only slightly, and that functional can close a real gap."]}, "run_times": {"this_property": ["Our DFT code, r²SCAN single point with Bader charges (12 atoms, 384 k-points, spin-polarised): 39 s on 16 vCPUs (AMD EPYC)."]}}